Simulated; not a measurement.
{"material": "amorphous SiO₂/largely crystalline HfO₂ with an oxide layer of 75% Y and 25% Ti", "family": "dipole layers between amorphous silica and largely crystalline hafnia", "design": {"dopant": "Ti", "codopant": "Y", "share": 75}, "added_cations_1e14_per_cm2": {"Ti": 1.81, "Y": 5.44}, "method": "Learned potentials made this structure. NEP89 quenched the two films, and PET-MAD relaxed them, and then, with every mass set to 25 u, melted the middle of the stack at 5000 K, held it at 3200 K for 4.5 ps, cooled it to 1400 K in 9 ps and then to 100 K, and relaxed it. r²SCAN at 500 eV (PAW, Γ point, dipole correction) then relaxed it for up to 12 steps, towards 0.12 eV/Å. Atoms tagged 0 stayed where the potentials put them, and those tagged 2 moved as one body. The undoped stacks' and crystalline oxides' values were calculated beforehand in the DFT code, with the same PAW files. A threshold shift is the vacuum step of a blank, which is the same stack with a layer of HfO₂, less this stack's.", "check_against_measurements": "This method missed its check: for six elements, differences between mean shifts were 0.32 V off, where 0.25 was allowed and predicting no change gives 0.44. That supports a large change's direction, and not its size. The other quantities are unchecked. Measured with Ti alone, in other stacks: about +0.25 V for 1 nm of its oxide (Maeng et al., Applied Physics Letters 96, 082905, 2010). Measured with Y alone, in other stacks: −0.14 V for 0.1 nm of its oxide, and −0.22 V for 0.7 nm (Zheng et al., IEEE Transactions on Electron Devices, 2022).", "limits": "There is no silicon channel, gate metal or fixed charge, and the layer was put at the interface by hand. The potentials have no explicit long-range electrostatics. PET-MAD's energies favour large dipoles more than r²SCAN's do, so it probably exaggerates differences between layers. The slab's free faces can set its gap. The melt's height is fixed by an assumed volume for each oxide, which the added thickness mostly repeats.", "note": "This is one small glass. Its step scatters from glass to glass by 0.6 to 1.2 V, depending on the layer, so only the mean of many is a prediction. A state's shares are as the DFT code divides it among the atoms, and another division would give other shares.", "zero_of_the_shifts": "The blank only adds HfO₂ to HfO₂, which should shift nothing, yet its vacuum step lies 0.26 ± 0.05 V from that of the stack with no layer, for an unknown cause. So the zero of these shifts is unsure by about that much, and those from the blank were mostly more negative than the measured ones. This layer's mean shift is negative from the blank and positive from the stack with no layer, so the calculation doesn't show which way it moves a threshold.", "threshold_shift_of_all_cells_V": {"mean": -0.217, "standard_error": 0.07, "cells": 128, "mean_from_the_stack_with_no_layer": 0.047}, "r2SCAN": {"vacuum_step_hafnia_less_silica_eV": -0.598, "slab_gap_eV": 3.291, "highest_filled_state_shares": {"O": 0.95, "Si": 0.01, "Hf": 0.03, "Ti": 0.0, "Y": 0.0}, "lowest_empty_state_shares": {"O": 0.26, "Si": 0.01, "Hf": 0.06, "Ti": 0.61, "Y": 0.05}, "threshold_shift_V": -0.668, "largest_force_left_eV_per_angstrom": 0.084, "dopants": {"Ti": {"effective_coordination_number": 4.32, "oxygen_bond_angstrom": 1.865, "share_of_its_oxygens_on_Si": 0.67, "share_of_its_oxygens_on_Hf": 0.22}, "Y": {"effective_coordination_number": 5.65, "oxygen_bond_angstrom": 2.282, "share_of_its_oxygens_on_Si": 0.54, "share_of_its_oxygens_on_Hf": 0.54}}, "Si_O_Si_bridges": 38, "oxygens_on_one_Si": 20, "O_O_bonds": 0}, "structure_from_the_learned_potentials": {"cell_angstrom": [10.5, 10.5, 29.0], "elements": "O O Si O O O O O O Si Si O Si Si Si O O O Si O O O Si O O O Si Si O O Si O O O Si O Si O O Si O O O O O Si O Si O Si Si O O Si Si Si O O O O O Si O O O O Si Si O O O O Hf O O Hf Hf O O Hf O O O Hf O O O O O O O O O Hf O O O Hf Hf O O Hf O Hf O O Hf O Hf O Hf O O O Hf O Hf Hf O O O O O Hf Hf O Hf Hf Hf Hf O O O O O O Hf O O O O Hf O O Ti O Y O O O Y Y Y O Y O O O Ti O O O Y O O", "tags": "011110111000001011111011111000010110111000100010011000110110111011010101211221211111222112112222112221111222212121111222221121121111112211222222111111111111111111111", "positions_angstrom": [[4.499, 5.243, 7.958], [1.827, 2.586, 9.84], [8.053, 3.535, 12.582], [2.008, 10.196, 16.505], [2.207, 7.789, 11.039], [5.368, 9.921, 7.787], [4.382, 0.077, 15.416], [9.127, 0.501, 10.292], [9.576, 6.832, 10.722], [0.792, 3.009, 8.608], [7.914, 2.068, 6.334], [8.447, 5.785, 8.467], [2.76, 0.124, 5.593], [0.438, 2.083, 5.823], [8.365, 6.992, 9.63], [2.792, 8.955, 5.18], [0.97, 5.655, 12.027], [8.294, 8.637, 9.236], [9.914, 6.126, 12.164], [7.016, 6.772, 10.459], [7.465, 9.286, 11.628], [0.823, 3.657, 5.439], [3.604, 8.471, 10.606], [6.322, 8.883, 15.243], [4.574, 8.903, 11.808], [7.987, 2.674, 11.203], [1.612, 2.294, 11.465], [3.788, 9.513, 7.981], [1.086, 4.467, 7.889], [6.609, 2.054, 5.329], [2.963, 7.455, 6.011], [4.576, 7.286, 9.902], [4.731, 3.863, 5.703], [4.375, 2.975, 16.357], [4.404, 5.65, 9.513], [4.02, 1.155, 5.175], [2.375, 6.231, 11.512], [9.77, 7.006, 13.533], [6.433, 7.219, 13.166], [8.201, 5.135, 7.01], [9.337, 1.757, 5.581], [6.716, 5.608, 6.441], [0.001, 2.478, 11.662], [8.079, 3.522, 7.038], [2.84, 0.066, 7.213], [6.01, 0.874, 8.203], [5.424, 4.706, 10.263], [5.057, 2.26, 5.861], [9.622, 5.495, 6.24], [9.345, 2.097, 10.569], [5.977, 10.353, 15.822], [3.342, 8.028, 7.488], [1.396, 0.926, 5.133], [5.08, 5.308, 6.428], [1.222, 0.416, 13.523], [7.704, 5.918, 16.49], [7.493, 1.018, 7.524], [1.762, 0.753, 12.015], [8.957, 4.845, 12.365], [1.676, 6.366, 6.028], [2.918, 5.351, 10.217], [3.071, 9.595, 15.379], [9.801, 2.93, 9.26], [4.261, 6.503, 5.63], [3.388, 9.647, 9.541], [8.828, 4.795, 16.127], [0.707, 5.04, 6.377], [7.869, 9.969, 10.154], [0.707, 1.94, 7.405], [2.623, 3.131, 12.438], [5.08, 1.998, 7.474], [6.377, 0.238, 17.341], [8.972, 4.594, 22.328], [5.512, 9.93, 20.305], [0.522, 7.856, 17.07], [3.72, 2.007, 23.433], [7.22, 2.008, 23.435], [3.612, 4.975, 18.109], [5.469, 5.956, 23.808], [9.193, 8.736, 17.442], [3.666, 9.637, 18.374], [5.469, 7.254, 19.705], [8.891, 10.017, 20.286], [10.278, 0.846, 19.827], [0.216, 8.731, 22.052], [8.973, 3.152, 23.857], [3.72, 8.73, 22.049], [0.046, 10.265, 18.088], [8.604, 2.652, 13.838], [3.724, 6.008, 21.85], [5.231, 4.57, 20.101], [8.526, 1.756, 19.257], [7.214, 8.729, 22.05], [8.965, 9.843, 22.335], [7.218, 6.01, 21.85], [8.966, 0.708, 23.807], [8.528, 7.287, 16.075], [0.256, 6.155, 19.757], [5.468, 9.846, 22.338], [7.224, 3.48, 22.041], [1.969, 3.149, 23.851], [0.821, 1.348, 16.685], [9.48, 1.932, 16.261], [5.066, 3.358, 18.358], [9.091, 4.944, 20.154], [0.22, 6.01, 21.848], [5.473, 4.596, 22.326], [5.469, 0.711, 23.814], [0.217, 7.253, 23.438], [7.54, 5.913, 18.111], [3.718, 7.254, 23.438], [0.462, 2.342, 18.596], [8.964, 8.398, 23.862], [3.205, 2.309, 18.947], [1.962, 3.813, 18.464], [2.093, 7.298, 19.423], [7.054, 0.266, 19.274], [0.218, 2.007, 23.432], [1.968, 5.954, 23.804], [3.722, 3.478, 22.04], [1.968, 0.708, 23.805], [0.216, 0.759, 21.848], [1.799, 10.266, 20.079], [7.416, 7.042, 19.729], [7.215, 7.254, 23.439], [1.939, 4.802, 20.246], [1.844, 8.998, 18.341], [1.968, 9.841, 22.333], [2.822, 3.423, 14.905], [3.899, 6.14, 19.768], [5.588, 1.736, 19.41], [6.814, 3.414, 17.444], [8.904, 9.856, 15.771], [3.401, 8.054, 15.637], [3.726, 0.759, 21.85], [1.968, 8.397, 23.861], [3.899, 0.544, 19.722], [1.747, 3.079, 16.602], [7.216, 0.76, 21.851], [0.22, 3.479, 22.038], [5.465, 8.401, 23.867], [1.972, 4.593, 22.326], [8.969, 5.956, 23.806], [5.471, 3.154, 23.853], [8.794, 1.101, 14.822], [7.48, 8.75, 18.575], [4.573, 4.137, 12.079], [6.33, 5.707, 15.706], [1.919, 5.121, 14.997], [4.468, 4.384, 14.272], [8.15, 8.478, 14.104], [6.247, 3.396, 15.271], [0.206, 6.094, 15.748], [1.526, 1.643, 14.613], [4.683, 6.712, 14.56], [6.553, 0.411, 9.714], [10.095, 0.198, 13.67], [9.506, 7.584, 19.324], [6.149, 7.91, 11.577], [0.361, 5.102, 18.013], [6.541, 3.824, 13.006], [2.17, 9.691, 14.007], [8.849, 3.684, 18.226], [6.863, 1.002, 14.934], [3.621, 6.152, 12.553]]}, "structure_after_r2SCAN": {"cell_angstrom": [10.5, 10.5, 29.0], "elements": "O O Si O O O O O O Si Si O Si Si Si O O O Si O O O Si O O O Si Si O O Si O O O Si O Si O O Si O O O O O Si O Si O Si Si O O Si Si Si O O O O O Si O O O O Si Si O O O O Hf O O Hf Hf O O Hf O O O Hf O O O O O O O O O Hf O O O Hf Hf O O Hf O Hf O O Hf O Hf O Hf O O O Hf O Hf Hf O O O O O Hf Hf O Hf Hf Hf Hf O O O O O O Hf O O O O Hf O O Ti O Y O O O Y Y Y O Y O O O Ti O O O Y O O", "tags": "011110111000001011111011111000010110111000100010011000110110111011010101211221211111222112112222112221111222212121111222221121121111112211222222111111111111111111111", "positions_angstrom": [[4.499, 5.243, 7.958], [1.749, 2.49, 9.853], [7.766, 3.408, 12.456], [1.539, 9.87, 16.283], [1.969, 7.731, 10.941], [5.368, 9.921, 7.787], [3.938, -0.219, 15.169], [9.018, 0.515, 10.264], [9.249, 6.802, 10.798], [0.792, 3.009, 8.608], [7.914, 2.068, 6.334], [8.447, 5.785, 8.467], [2.76, 0.124, 5.593], [0.438, 2.083, 5.823], [8.241, 7.035, 9.545], [2.792, 8.955, 5.18], [0.722, 5.512, 11.798], [8.318, 8.682, 9.18], [9.691, 5.965, 12.124], [6.734, 6.908, 10.039], [7.29, 9.198, 11.529], [0.823, 3.657, 5.439], [3.383, 8.438, 10.612], [5.917, 8.625, 14.886], [4.353, 8.79, 11.845], [7.795, 2.734, 10.973], [1.368, 2.08, 11.423], [3.788, 9.513, 7.981], [1.086, 4.467, 7.889], [6.609, 2.054, 5.329], [2.963, 7.455, 6.011], [4.354, 7.254, 9.919], [4.731, 3.863, 5.703], [3.939, 2.648, 16.155], [4.273, 5.626, 9.505], [4.02, 1.155, 5.175], [2.129, 6.15, 11.362], [9.605, 6.829, 13.497], [6.309, 6.974, 12.864], [8.201, 5.135, 7.01], [9.337, 1.757, 5.581], [6.716, 5.608, 6.441], [-0.194, 2.465, 11.61], [8.079, 3.522, 7.038], [2.84, 0.066, 7.213], [6.01, 0.874, 8.203], [5.259, 4.727, 10.34], [5.057, 2.26, 5.861], [9.622, 5.495, 6.24], [9.192, 2.127, 10.464], [5.542, 10.065, 15.548], [3.342, 8.028, 7.488], [1.396, 0.926, 5.133], [5.08, 5.308, 6.428], [0.728, 0.091, 13.313], [7.262, 5.653, 16.293], [7.493, 1.018, 7.524], [1.333, 0.499, 11.834], [8.716, 4.71, 12.389], [1.676, 6.366, 6.028], [2.732, 5.3, 10.069], [2.618, 9.306, 15.16], [9.768, 2.945, 9.192], [4.261, 6.503, 5.63], [3.338, 9.632, 9.536], [8.32, 4.492, 15.885], [0.707, 5.04, 6.377], [7.795, 9.952, 10.129], [0.707, 1.94, 7.405], [2.401, 2.798, 12.448], [5.08, 1.998, 7.474], [5.932, -0.13, 17.082], [8.44, 4.216, 22.104], [4.998, 9.563, 20.079], [0.044, 7.528, 16.889], [3.188, 1.63, 23.209], [6.688, 1.631, 23.211], [3.102, 4.624, 17.894], [4.938, 5.579, 23.584], [8.721, 8.419, 17.276], [3.17, 9.292, 18.148], [4.968, 6.878, 19.471], [8.38, 9.657, 20.054], [9.756, 0.5, 19.608], [-0.316, 8.353, 21.828], [8.441, 2.774, 23.633], [3.188, 8.352, 21.825], [-0.429, 9.935, 17.876], [8.292, 2.344, 13.569], [3.192, 5.631, 21.626], [4.699, 4.202, 19.899], [8.018, 1.393, 19.018], [6.683, 8.351, 21.826], [8.433, 9.465, 22.111], [6.686, 5.632, 21.626], [8.434, 0.331, 23.584], [8.08, 7.018, 15.875], [-0.252, 5.789, 19.54], [4.936, 9.469, 22.114], [6.693, 3.102, 21.818], [1.437, 2.772, 23.627], [0.334, 1.013, 16.472], [9.0, 1.674, 16.064], [4.565, 3.002, 18.158], [8.592, 4.573, 19.934], [-0.311, 5.633, 21.624], [4.941, 4.219, 22.102], [4.937, 0.334, 23.59], [-0.315, 6.876, 23.214], [7.105, 5.601, 17.907], [3.187, 6.877, 23.214], [-0.036, 1.996, 18.387], [8.432, 8.02, 23.638], [2.697, 1.953, 18.75], [1.465, 3.452, 18.246], [1.591, 6.939, 19.222], [6.542, -0.102, 19.048], [-0.313, 1.629, 23.208], [1.436, 5.577, 23.58], [3.191, 3.101, 21.816], [1.437, 0.33, 23.581], [-0.316, 0.382, 21.625], [1.29, 9.889, 19.871], [6.909, 6.699, 19.531], [6.683, 6.876, 23.215], [1.416, 4.435, 20.028], [1.358, 8.647, 18.145], [1.436, 9.464, 22.109], [2.395, 3.129, 14.693], [3.386, 5.784, 19.547], [5.078, 1.35, 19.156], [6.324, 3.114, 17.277], [8.487, 9.613, 15.604], [2.998, 7.774, 15.404], [3.194, 0.382, 21.627], [1.436, 8.02, 23.637], [3.386, 0.187, 19.508], [1.333, 2.687, 16.396], [6.684, 0.382, 21.628], [-0.311, 3.102, 21.814], [4.934, 8.023, 23.643], [1.44, 4.216, 22.102], [8.437, 5.579, 23.582], [4.939, 2.776, 23.629], [8.342, 0.843, 14.617], [6.979, 8.389, 18.361], [4.272, 3.964, 12.015], [5.875, 5.48, 15.538], [1.35, 4.716, 14.74], [4.045, 4.188, 14.148], [7.948, 8.29, 13.881], [5.797, 3.171, 15.131], [-0.25, 5.759, 15.583], [0.972, 1.312, 14.403], [4.478, 6.661, 14.332], [6.482, 0.428, 9.719], [9.608, -0.208, 13.417], [9.023, 7.244, 19.119], [5.935, 7.831, 11.394], [-0.138, 4.746, 17.787], [6.252, 3.661, 12.903], [1.72, 9.392, 13.782], [8.37, 3.334, 17.993], [6.43, 0.762, 14.715], [3.325, 6.02, 12.44]]}, "run_times": ["melt and quench of 2 cells with the learned potential PET-MAD, 64 runs (165 atoms): 2,120 to 9,281 s each on 4 vCPUs (AMD EPYC, Intel Xeon).", "r²SCAN relaxation, 128 runs (165 atoms): 113 to 1,138 s each on 16 vCPUs (AMD EPYC, Intel Xeon).", "HSE06 single point, 4 runs (165 atoms): 720 to 931 s each on 16 vCPUs (Intel Xeon)."]}